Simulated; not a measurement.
{"formula": "Ba2Ir3Al9", "space_group": "C2/c", "property": "plasma frequency and Fermi velocity", "method": {"name": "r²SCAN", "program": "The DFT code and BoltzTraP2 26.3.1", "known_error": "In our tests on 28 metals, its plasma frequencies missed the measured ones by 13% in the median and were mostly too high, most of all in the magnets Fe and FeSn, at 1.7 and 2.6 times the measured."}, "notes": ["BoltzTraP2 interpolated the bands from 846 irreducible k-points. The sums over the Fermi surface are at 300 K, without spin–orbit coupling. The plasma frequency is Drude's, unscreened. All electrons are taken to have one mean free path λ, which isn't calculated. Correlations that make electrons heavier are left out."], "caution": "The crystal's structure or ground state is in some doubt; see the notes after the results.", "values": {"plasma_frequency_eV": 2.73, "rms_fermi_velocity_1e5_m_per_s": 3.97, "resistivity_times_mean_free_path_1e-16_ohm_m2": 28.4, "lowest_plasma_frequency_eV": 1.39, "highest_plasma_frequency_eV": 3.21, "resistivity_times_mean_free_path_along_best_axis_1e-16_ohm_m2": 20.9, "resistivity_times_mean_free_path_along_worst_axis_1e-16_ohm_m2": 82.9}, "structure": {"cell": {"a": 13.428, "b": 7.661, "c": 11.147, "beta": 114.31}, "sites": [["Ba", "8f", 0.1698, 0.0856, 0.248], ["Ir", "4c", 0.25, 0.25, 0], ["Ir", "8f", 0.0839, 0.2481, 0.5007], ["Al", "4e", 0, 0.3803, 0.25], ["Al", "8f", 0.0627, 0.088, 0.9354], ["Al", "8f", 0.0923, 0.4165, 0.0325], ["Al", "8f", 0.0984, 0.3153, 0.7484], ["Al", "8f", 0.2262, 0.4199, 0.443]], "relaxed_in": "r²SCAN", "starting_structure": "a calculated one from the Alexandria database"}, "ground_state": {"method": "r²SCAN", "program": "dft", "energy_above_hull_meV_per_atom": 76, "magnetic_order": "none"}, "notes_on_the_results": {"notes": ["The plasma frequency is 3.21 eV along b, 3.18 at 3° from a and 1.39 at 3° from the normal to the ab plane, with a root mean square of 2.73. On their own k-mesh, these sums have 0.34 states per eV and atom at the Fermi level.", "The resistivity times λ is 20.9 × 10⁻¹⁶ Ω m² along b, 21.9 at 2° from a and 82.9 at 2° from the normal to the ab plane, with a harmonic mean of 28.4.", "The remaining notes are on the crystal's structure and ground state.", "Another structure of this formula, one built by analogy with a form of Ca₂Ir₃Al₉, in space group Cmcm, lies 28 meV per atom below the crystal."]}, "run_times": {"this_property": ["r²SCAN single point with band energies, 7 runs (28 atoms, 98 k-points): from 19 s (bands at 44 k-points) to 1.9 min (bands at 320 k-points) on 16 vCPUs (Intel Xeon), summing to 8.6 min.", "BoltzTraP2, band interpolation and Boltzmann transport, 4 runs (28 atoms, 8 bands): from 3 s (113 irreducible k-points) to 5 s (846 irreducible k-points) on 4 vCPUs (Intel Xeon), summing to 15 s.", "Together these used 2.3 vCPU-hours."]}}